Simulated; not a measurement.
{"formula": "Sr2Pd4In3Bi", "space_group": "P-4m2", "property": "plasma frequency and Fermi velocity", "method": {"name": "r²SCAN", "program": "The DFT code and BoltzTraP2 26.3.1", "known_error": "In our tests on 28 metals, its plasma frequencies missed the measured ones by 13% in the median and were mostly too high, most of all in the magnets Fe and FeSn, at 1.7 and 2.6 times the measured."}, "notes": ["BoltzTraP2 interpolated the bands from 228 irreducible k-points. The sums over the Fermi surface are at 300 K, without spin–orbit coupling. The plasma frequency is Drude's, unscreened. All electrons are taken to have one mean free path λ, which isn't calculated. Correlations that make electrons heavier are left out."], "structure": {"cell": {"a": 4.766, "c": 10.588}, "sites": [["Sr", "2g", 0, 0.5, 0.2366], ["Pd", "1a", 0, 0, 0], ["Pd", "1b", 0.5, 0.5, 0], ["Pd", "2g", 0, 0.5, 0.6338], ["In", "1c", 0.5, 0.5, 0.5], ["In", "2g", 0, 0.5, 0.8845], ["Bi", "1d", 0, 0, 0.5]], "relaxed_in": "r²SCAN", "starting_structure": "a calculated one from the Alexandria database"}, "values": {"plasma_frequency_eV": 4.18, "rms_fermi_velocity_1e5_m_per_s": 6.4, "resistivity_times_mean_free_path_1e-16_ohm_m2": 19.1, "lowest_plasma_frequency_eV": 2.59, "highest_plasma_frequency_eV": 4.78, "resistivity_times_mean_free_path_along_best_axis_1e-16_ohm_m2": 14.6, "resistivity_times_mean_free_path_along_worst_axis_1e-16_ohm_m2": 48.6}, "ground_state": {"method": "r²SCAN", "program": "dft", "energy_above_hull_meV_per_atom": 100, "magnetic_order": "none"}, "notes_on_the_results": {"notes": ["The plasma frequency is 4.78 eV in the ab plane and 2.59 along c, with a root mean square of 4.18. On their own k-mesh, these sums have 0.39 states per eV and atom at the Fermi level.", "The resistivity times λ is 14.6 × 10⁻¹⁶ Ω m² in the ab plane and 48.6 along c, with a harmonic mean of 19.1."]}, "run_times": {"this_property": ["r²SCAN single point with band energies (10 atoms, 192 k-points, bands at 40 k-points): 30 s on 4 vCPUs (AMD EPYC).", "r²SCAN single point with band energies, 4 runs (10 atoms, 192 k-points): from 14 s (bands at 105 k-points) to 43 s (bands at 320 k-points) on 16 vCPUs (AMD EPYC), summing to 2.0 min.", "BoltzTraP2, band interpolation and Boltzmann transport, 3 runs (10 atoms, 8 bands): from 6 s (40 irreducible k-points) to 8 s (228 irreducible k-points) on 4 vCPUs (AMD EPYC), summing to 20 s.", "Together these used 35 vCPU-minutes."]}}